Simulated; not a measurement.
{"formula": "HfTiO4", "space_group": "Cmmm", "property": "Bader charges", "method": {"name": "r²SCAN, with Bader's analysis of the density", "program": "our DFT code", "known_error": "In our tests on over 100 crystals, our DFT code's and VASP's mean charges of an element differed by 0.01 e in the median, and by about 0.3 e at most, in perchlorates, where our DFT code's match a calculation with all the electrons."}, "notes": ["A Bader charge is not an oxidation state: in a salt it's usually smaller, and in an alloy it also counts how the atoms share the space.", "Our own script averages the atoms' charges, and gives any maximum of the density on a bond between two like atoms of a non-metal or metalloid to those atoms.", "The values leave out spin–orbit coupling.", "The remaining notes are on the crystal's structure and ground state.", "The gap in r²SCAN is typically 20 to 30% too narrow, by our tests."], "structure": {"cell": {"a": 6.633, "b": 6.692, "c": 3.101}, "sites": [["Hf", "2a", 0, 0, 0], ["Ti", "2c", 0.5, 0, 0.5], ["O", "4h", 0.205, 0, 0.5], ["O", "4i", 0, 0.3129, 0]], "relaxed_in": "r²SCAN", "starting_structure": "a calculated one from the Alexandria database"}, "values": {"mean_charges_e": {"Hf": 2.73, "Ti": 2.4, "O": -1.28}, "mean_basin_volumes_Å3": {"Hf": 9.8, "Ti": 7.0, "O": 13.0}}, "ground_state": {"method": "r²SCAN", "program": "our DFT code", "energy_above_hull_meV_per_atom": 61, "magnetic_order": "none"}, "notes_on_the_results": {"notes": ["The remaining notes are on the crystal's structure and ground state.", "Another structure of this formula, one from the Materials Project in space group P1, lies 32 meV per atom below the crystal."]}, "run_times": {"this_property": ["Our DFT code, r²SCAN single point with Bader charges (6 atoms, 512 k-points): 8 s on 4 vCPUs (AMD EPYC)."]}}